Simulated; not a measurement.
{"formula": "Ba2Cu3O4Cl2", "space_group": "I4/mmm", "property": "sound speeds, the Debye temperature, and rough estimates of the thermal conductivity", "method": {"name": "Christoffel's equation for sound, starting from the crystal as relaxed in r²SCAN+D4", "program": "dft", "run_in": "r²SCAN+D4", "by_quantity": ["Debye temperature, longitudinal speed of sound, transverse speed of sound: r²SCAN+D4, from the elastic constants"], "in_general": "The elastic constants, from strained cells in the ground state's own method, give the speeds and the Debye temperature. Cahill's model gives the conductivity of a glass, and Slack's formula a rough one for the crystal, with no scattering calculated and the anharmonicity guessed from Poisson's ratio. In our test on 51 measured crystals, with r²SCAN's elastic constants, Slack's was typically off by a factor of 2.6, either way. The ground state's own program gives the stresses. Our own scripts fit the elastic constants to them, and apply the published formulas.", "caveats": ["The ground state's runs didn't search the filling of the open d or f shell, so a state of lower energy, perhaps with a gap, may have been missed."]}, "structure": {"cell": {"a": 5.492, "c": 13.949}, "sites": [["Ba", "4e", 0, 0, 0.3613], ["Cu", "2a", 0, 0, 0], ["Cu", "4c", 0, 0.5, 0], ["O", "8h", 0.2475, 0.2475, 0], ["Cl", "4d", 0, 0.5, 0.25]], "relaxed_in": "r²SCAN+D4", "starting_structure": "a measured one from the Crystallography Open Database"}, "values": {"longitudinal_sound_speed_of_a_polycrystal_in_km/s": 4.44, "shear_sound_speed_of_a_polycrystal_in_km/s": 2.37, "Debye_mean_of_the_sound_speeds_in_km/s": 2.44, "highest_sound_speed_in_any_direction_in_km/s": 6.26, "lowest_sound_speed_in_any_direction_in_km/s": 1.82, "acoustic_impedance_of_a_polycrystal_in_MRayl": 21.0, "Debye_temperature_from_the_elastic_constants_in_K": 272, "least_lattice_thermal_conductivity_at_300_K_by_Cahill's_model_in_W/(m_K)": 0.67, "lattice_thermal_conductivity_at_300_K_by_Slack's_formula_in_W/(m_K)": null}, "notes_on_the_results": {"notes": ["Sound, from the elastic constants by the DFT code's r²SCAN+D4: in a polycrystal 4.44 km/s lengthwise and 2.37 in shear, from a bulk modulus of 58.0 GPa, a shear modulus of 26.6 GPa and a density of 4.74 g/cm³. Its acoustic impedance is 21.0 MRayl.", "The three waves' speeds in km/s are 6.26, 2.76 and 1.82 along a; 2.88, 1.82 and 1.82 along c. Over all directions they range from 1.82 to 6.26.", "Debye temperature: 272 K, from a mean speed of 2.44 km/s, which is over the single crystal's directions and weights the slowest waves most.", "Cahill's model gives 0.67 W/(m K) at 300 K for the conductivity that its lattice would have as a glass, which is roughly the least that it could have.", "In r²SCAN+D4 it is a metal, whose electrons carry and scatter heat, so Slack's estimate is left out.", "A scan of these strained cells with the program dftd4 found no sharp step in D4."]}, "run_times": {"this_calculation": ["r²SCAN+D4 relaxation in a fixed cell for the elastic constants, 7 runs (11 atoms, 13×13×13 k-mesh, spin-polarised): from 3.0 min (3 steps) to 41 min (5 steps) on 16 vCPUs, summing to 1.8 h.", "dftd4, D4 dispersion coefficients under strain (11 atoms): 2 s on 4 vCPUs (Intel Xeon).", "Together these used 29 vCPU-hours."]}}